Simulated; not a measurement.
{"material": "amorphous SiO₂/largely crystalline HfO₂ with an oxide layer of 50% La and 50% Mg", "family": "dipole layers between amorphous silica and largely crystalline hafnia", "design": {"dopant": "La", "codopant": "Mg", "share": 50}, "added_cations_1e14_per_cm2": {"La": 3.63, "Mg": 3.63}, "method": "Learned potentials made this structure. NEP89 quenched the two films, and PET-MAD relaxed them, and then, with every mass set to 25 u, melted the middle of the stack at 5000 K, held it at 3200 K for 4.5 ps, cooled it to 1400 K in 9 ps and then to 100 K, and relaxed it. r²SCAN at 500 eV (PAW, Γ point, dipole correction) then relaxed it for up to 12 steps, towards 0.12 eV/Å. Atoms tagged 0 stayed where the potentials put them, and those tagged 2 moved as one body. The undoped stacks' and crystalline oxides' values were calculated beforehand in the DFT code, with the same PAW files. A threshold shift is the vacuum step of a blank, which is the same stack with a layer of HfO₂, less this stack's.", "check_against_measurements": "This method missed its check: for six elements, differences between mean shifts were 0.32 V off, where 0.25 was allowed and predicting no change gives 0.44. That supports a large change's direction, and not its size. The other quantities are unchecked.", "limits": "There is no silicon channel, gate metal or fixed charge, and the layer was put at the interface by hand. The potentials have no explicit long-range electrostatics. PET-MAD's energies favour large dipoles more than r²SCAN's do, so it probably exaggerates differences between layers. The slab's free faces can set its gap. The melt's height is fixed by an assumed volume for each oxide, which the added thickness mostly repeats.", "note": "This is one small glass. Its step scatters from glass to glass by 0.6 to 1.2 V, depending on the layer, so only the mean of many is a prediction. A state's shares are as the DFT code divides it among the atoms, and another division would give other shares.", "zero_of_the_shifts": "The blank only adds HfO₂ to HfO₂, which should shift nothing, yet its vacuum step lies 0.26 ± 0.05 V from that of the stack with no layer, for an unknown cause. So the zero of these shifts is unsure by about that much, and those from the blank were mostly more negative than the measured ones.", "threshold_shift_of_all_cells_V": {"mean": -0.512, "standard_error": 0.077, "cells": 128, "mean_from_the_stack_with_no_layer": -0.247}, "r2SCAN": {"vacuum_step_hafnia_less_silica_eV": -1.512, "slab_gap_eV": 4.086, "highest_filled_state_shares": {"O": 0.93, "Si": 0.0, "Hf": 0.01, "La": 0.04, "Mg": 0.01}, "lowest_empty_state_shares": {"O": 0.41, "Si": 0.0, "Hf": 0.57, "La": 0.02, "Mg": 0.0}, "threshold_shift_V": 0.142, "largest_force_left_eV_per_angstrom": 0.615, "dopants": {"La": {"effective_coordination_number": 5.04, "oxygen_bond_angstrom": 2.444, "share_of_its_oxygens_on_Si": 0.65, "share_of_its_oxygens_on_Hf": 0.29}, "Mg": {"effective_coordination_number": 3.99, "oxygen_bond_angstrom": 2.075, "share_of_its_oxygens_on_Si": 0.43, "share_of_its_oxygens_on_Hf": 0.5}}, "Si_O_Si_bridges": 42, "oxygens_on_one_Si": 12, "O_O_bonds": 0}, "structure_from_the_learned_potentials": {"cell_angstrom": [10.5, 10.5, 29.0], "elements": "O O Si O O O O Si Si O O Si O O O Si O O Si Si Si O O Si O O O Si O O Si Si O O O O O Si Si O O O Si Si O O Si O O Si O O O O O O O O O Si O Si Si O O O O Si Si O O Si Hf O O O Hf Hf O O O Hf O Hf O Hf Hf O O Hf Hf O O O O Hf O O O O Hf Hf O Hf Hf O O O O O O O O O Hf Hf Hf Hf O O O O O Hf O O Hf O O O O Hf O O O Hf Hf O O O Hf O O O La La La O O Mg O O O O O O Mg Mg Mg O O La", "tags": "100010111010110001101101111100110011101101010001000101011110010100001000112212121111212222222122211212122112112211121222122111111112122211221221111111111111111111", "positions_angstrom": [[0.159, 1.671, 12.566], [0.514, 7.755, 8.141], [7.578, 5.099, 6.18], [5.448, 2.96, 7.534], [1.714, 10.13, 12.937], [6.96, 9.418, 5.962], [9.471, 6.525, 12.404], [9.897, 3.07, 12.728], [3.006, 0.308, 9.698], [1.35, 4.02, 5.595], [3.359, 8.368, 14.172], [0.034, 3.964, 6.58], [1.741, 0.906, 10.572], [5.988, 6.916, 12.608], [3.249, 5.728, 5.826], [6.077, 6.374, 8.433], [7.47, 6.648, 5.606], [9.984, 6.145, 9.964], [1.646, 1.095, 12.187], [3.808, 7.034, 6.59], [7.074, 2.837, 11.608], [8.262, 2.831, 12.86], [5.039, 7.69, 5.761], [10.131, 4.757, 15.277], [1.398, 5.585, 11.868], [7.66, 2.272, 10.183], [5.938, 1.868, 12.176], [5.668, 5.802, 11.472], [6.71, 7.757, 7.866], [0.316, 5.029, 7.771], [7.896, 0.774, 9.442], [2.198, 8.582, 13.083], [4.504, 6.445, 7.964], [2.979, 3.756, 7.667], [8.011, 3.56, 18.113], [4.111, 10.462, 10.833], [9.926, 4.014, 11.417], [4.164, 3.02, 8.491], [10.324, 5.574, 11.429], [6.712, 10.092, 13.894], [4.05, 3.232, 5.343], [2.062, 6.234, 9.51], [5.555, 2.891, 5.928], [9.798, 7.323, 13.771], [9.461, 0.794, 8.774], [3.743, 1.508, 8.899], [9.966, 0.881, 7.244], [7.747, 10.166, 10.576], [0.534, 10.145, 6.932], [2.902, 4.169, 6.075], [2.411, 9.718, 8.671], [6.171, 6.376, 10.033], [6.595, 4.036, 5.415], [6.503, 4.395, 11.751], [0.008, 2.388, 6.968], [8.816, 8.552, 13.973], [7.149, 8.855, 16.073], [4.012, 5.722, 11.441], [2.534, 7.914, 11.621], [0.559, 6.25, 8.782], [9.084, 4.483, 6.014], [7.942, 9.67, 14.859], [1.488, 8.949, 7.585], [4.491, 3.595, 9.942], [8.576, 0.774, 6.434], [6.12, 1.372, 5.752], [6.996, 5.216, 7.715], [7.029, 0.372, 6.688], [2.582, 6.361, 11.055], [2.605, 8.134, 6.699], [6.599, 0.377, 8.313], [6.583, 7.89, 6.242], [1.545, 1.912, 18.254], [2.869, 8.886, 19.934], [6.406, 5.398, 23.649], [1.488, 0.15, 21.843], [4.244, 3.633, 19.51], [2.598, 8.897, 22.125], [9.542, 6.239, 14.936], [9.264, 3.649, 21.645], [0.376, 3.55, 18.033], [1.644, 5.193, 18.137], [8.007, 0.189, 18.124], [9.456, 3.637, 19.509], [3.964, 1.9, 23.613], [1.621, 9.027, 18.137], [0.012, 0.147, 23.23], [4.018, 0.151, 21.649], [9.213, 1.9, 23.604], [2.601, 1.9, 22.134], [7.848, 5.398, 22.121], [9.211, 5.403, 23.6], [6.408, 8.893, 23.65], [5.332, 5.445, 19.515], [1.155, 1.898, 23.657], [5.263, 0.145, 23.234], [4.015, 3.647, 21.65], [0.333, 0.24, 17.896], [1.896, 1.654, 16.142], [6.734, 3.646, 21.842], [4.168, 7.163, 19.375], [5.262, 7.145, 23.227], [1.244, 8.836, 16.231], [5.262, 3.646, 23.235], [7.85, 1.897, 22.127], [6.5, 5.182, 15.998], [2.838, 5.352, 19.903], [1.485, 3.648, 21.844], [2.548, 7.103, 17.913], [5.483, 0.364, 17.775], [9.262, 7.147, 21.638], [6.734, 0.147, 21.84], [8.099, 5.344, 19.99], [5.373, 8.9, 19.581], [6.789, 1.87, 18.535], [0.01, 3.648, 23.233], [6.838, 8.884, 18.084], [2.598, 5.4, 22.127], [1.154, 5.401, 23.651], [9.266, 0.152, 21.642], [0.035, 8.688, 19.333], [4.012, 7.146, 21.643], [6.407, 1.894, 23.653], [4.262, 0.118, 19.557], [8.135, 1.892, 20.051], [0.088, 1.848, 19.781], [9.474, 0.121, 19.496], [5.39, 1.85, 19.954], [3.546, 5.743, 15.139], [7.972, 7.085, 18.029], [2.853, 1.911, 19.92], [0.01, 7.148, 23.225], [8.068, 8.898, 19.957], [1.481, 7.148, 21.833], [3.965, 8.896, 23.6], [7.848, 8.897, 22.119], [6.735, 5.314, 17.995], [2.941, 0.128, 17.993], [6.732, 7.147, 21.832], [1.156, 8.895, 23.65], [9.219, 7.113, 19.588], [9.214, 8.899, 23.595], [3.963, 5.401, 23.605], [0.078, 5.637, 19.31], [5.406, 7.036, 14.996], [2.851, 3.551, 14.823], [6.049, 9.546, 11.821], [2.921, 3.611, 17.916], [2.777, 2.146, 12.672], [4.242, 2.187, 11.284], [0.187, 3.936, 13.907], [1.022, 5.217, 16.081], [8.979, 0.308, 15.311], [0.907, 7.72, 13.75], [8.99, 3.783, 15.749], [4.749, 2.37, 15.354], [2.115, 7.158, 15.469], [3.953, 0.975, 16.441], [0.364, 0.172, 15.849], [5.406, 7.252, 17.669], [5.587, 3.444, 17.962], [6.919, 3.067, 15.07]]}, "structure_after_r2SCAN": {"cell_angstrom": [10.5, 10.5, 29.0], "elements": "O O Si O O O O Si Si O O Si O O O Si O O Si Si Si O O Si O O O Si O O Si Si O O O O O Si Si O O O Si Si O O Si O O Si O O O O O O O O O Si O Si Si O O O O Si Si O O Si Hf O O O Hf Hf O O O Hf O Hf O Hf Hf O O Hf Hf O O O O Hf O O O O Hf Hf O Hf Hf O O O O O O O O O Hf Hf Hf Hf O O O O O Hf O O Hf O O O O Hf O O O Hf Hf O O O Hf O O O La La La O O Mg O O O O O O Mg Mg Mg O O La", "tags": "100010111010110001101101111100110011101101010001000101011110010100001000112212121111212222222122211212122112112211121222122111111112122211221221111111111111111111", "positions_angstrom": [[-0.008, 1.437, 12.311], [0.514, 7.755, 8.141], [7.578, 5.099, 6.18], [5.448, 2.96, 7.534], [1.537, 9.944, 12.861], [6.96, 9.418, 5.962], [9.098, 6.221, 12.226], [9.688, 2.813, 12.46], [3.095, 0.251, 9.672], [1.35, 4.02, 5.595], [2.772, 8.311, 14.557], [0.034, 3.964, 6.58], [1.887, 0.88, 10.591], [5.762, 6.744, 12.584], [3.249, 5.728, 5.826], [6.077, 6.374, 8.433], [7.47, 6.648, 5.606], [9.901, 6.099, 9.876], [1.526, 0.923, 12.174], [3.808, 7.034, 6.59], [6.874, 2.784, 11.497], [8.096, 2.512, 12.609], [5.039, 7.69, 5.761], [9.504, 4.324, 15.018], [1.165, 5.446, 11.819], [7.422, 2.169, 10.096], [5.673, 2.042, 12.283], [5.524, 5.667, 11.401], [6.71, 7.757, 7.866], [0.316, 5.029, 7.771], [7.873, 0.708, 9.427], [1.863, 8.393, 13.207], [4.504, 6.445, 7.964], [2.979, 3.756, 7.667], [7.12, 2.536, 17.649], [4.211, 10.254, 10.711], [9.78, 3.806, 11.181], [4.164, 3.02, 8.491], [10.116, 5.383, 11.298], [6.241, 9.847, 13.657], [4.05, 3.232, 5.343], [2.016, 6.239, 9.572], [5.555, 2.891, 5.928], [9.382, 7.038, 13.59], [9.461, 0.794, 8.774], [3.743, 1.508, 8.899], [9.966, 0.881, 7.244], [7.775, 10.072, 10.539], [0.534, 10.145, 6.932], [2.902, 4.169, 6.075], [2.411, 9.718, 8.671], [6.038, 6.448, 10.043], [6.595, 4.036, 5.415], [6.512, 4.379, 11.559], [0.008, 2.388, 6.968], [8.331, 8.224, 13.803], [6.395, 8.176, 15.721], [3.87, 5.502, 11.44], [2.545, 7.678, 11.889], [0.559, 6.25, 8.782], [9.084, 4.483, 6.014], [7.259, 9.136, 14.7], [1.488, 8.949, 7.585], [4.476, 3.571, 9.954], [8.576, 0.774, 6.434], [6.12, 1.372, 5.752], [6.996, 5.216, 7.715], [7.029, 0.372, 6.688], [2.44, 6.207, 11.149], [2.605, 8.134, 6.699], [6.599, 0.377, 8.313], [6.583, 7.89, 6.242], [0.681, 1.017, 17.93], [1.908, 7.982, 19.667], [5.428, 4.449, 23.336], [0.509, -0.799, 21.53], [3.321, 2.739, 19.24], [1.62, 7.948, 21.812], [9.219, 5.917, 14.728], [8.286, 2.699, 21.331], [-0.51, 2.649, 17.764], [0.685, 4.321, 17.989], [7.11, -0.726, 17.823], [8.499, 2.672, 19.177], [2.985, 0.951, 23.3], [0.661, 8.137, 17.914], [-0.967, -0.802, 22.917], [3.039, -0.798, 21.336], [8.234, 0.95, 23.291], [1.623, 0.951, 21.82], [6.87, 4.448, 21.808], [8.232, 4.454, 23.287], [5.429, 7.944, 23.336], [4.388, 4.604, 19.059], [0.176, 0.949, 23.344], [4.284, -0.805, 22.921], [3.036, 2.698, 21.336], [-0.551, -0.639, 17.658], [1.117, 0.77, 15.891], [5.755, 2.696, 21.529], [3.264, 6.305, 19.05], [4.283, 6.196, 22.914], [0.293, 7.986, 16.02], [4.284, 2.697, 22.922], [6.871, 0.948, 21.814], [5.395, 4.193, 15.698], [1.919, 4.419, 19.665], [0.506, 2.699, 21.53], [1.62, 6.23, 17.688], [4.598, -0.722, 17.532], [8.283, 6.198, 21.325], [5.756, -0.803, 21.526], [7.111, 4.351, 19.644], [4.456, 7.959, 19.393], [5.804, 0.901, 18.147], [-0.969, 2.699, 22.919], [5.886, 8.009, 17.802], [1.62, 4.45, 21.814], [0.175, 4.451, 23.338], [8.287, -0.798, 21.329], [-0.977, 7.75, 19.022], [3.034, 6.196, 21.33], [5.428, 0.945, 23.34], [3.328, -0.836, 19.26], [7.133, 0.984, 19.706], [-0.873, 0.945, 19.492], [8.534, -0.782, 19.198], [4.44, 0.891, 19.608], [2.778, 5.199, 14.83], [6.957, 6.13, 17.682], [1.914, 0.997, 19.607], [-0.969, 6.198, 22.911], [7.077, 7.951, 19.643], [0.502, 6.199, 21.519], [2.986, 7.946, 23.286], [6.87, 7.947, 21.806], [5.87, 4.253, 17.615], [2.054, -0.84, 17.682], [5.754, 6.198, 21.519], [0.177, 7.945, 23.336], [8.194, 6.175, 19.259], [8.235, 7.949, 23.282], [2.984, 4.451, 23.292], [-0.924, 4.708, 19.083], [4.7, 6.305, 14.814], [2.707, 2.835, 15.16], [6.032, 9.069, 11.508], [2.038, 2.773, 17.63], [2.594, 1.963, 12.805], [3.992, 2.227, 11.338], [-0.223, 3.625, 13.73], [0.294, 4.57, 16.018], [8.169, -0.141, 15.276], [0.426, 7.602, 13.469], [8.231, 3.484, 15.37], [4.343, 1.174, 15.333], [1.328, 6.368, 15.461], [3.135, -0.395, 15.889], [-0.412, -0.611, 15.63], [4.373, 6.638, 17.26], [4.651, 2.542, 17.744], [6.562, 1.885, 14.617]]}, "run_times": ["melt and quench of 2 cells with the learned potential PET-MAD, 64 runs (162 atoms): 2,331 to 4,431 s each on 4 vCPUs (AMD EPYC, Intel Xeon).", "r²SCAN relaxation, 128 runs (162 atoms): 132 to 919 s each on 16 vCPUs (AMD EPYC, Intel Xeon).", "HSE06 single point, 4 runs (162 atoms): 407 to 680 s each on 16 vCPUs (AMD EPYC, Intel Xeon)."]}